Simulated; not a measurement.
{"formula": "LaN", "space_group": "Fm-3m", "property": "formation and cohesive energy", "units": {"formation energy": "eV per atom", "cohesive energy": "eV per atom"}, "notes": ["The measured volume is a single paper's, mostly at room temperature, and other papers' can differ from it by 1 or 2%.", "These energies are for 0 K, without zero-point motion, and without spin–orbit coupling unless their method names it.", "The starting structure is a measured one from the Crystallography Open Database, with 2 atoms in the primitive cell.", "A method without structure_from relaxed the crystal itself. Its time sums all of its runs on this crystal, with any search of magnetic orders. A method with structure_from starts from that ground state, whose runs its time leaves out, and so does one with relaxed_again_from, which then relaxes the crystal by its own method. Runs on elements and free atoms, which many crystals share, are mostly left out too. Machines differ, so like runs' times can differ severalfold. K-points are counted before symmetry."], "calculated": {"learned potentials": [{"method": "MACE-MPA-0 (a learned potential that was trained on PBE), at its own relaxed structure and not DFT's", "program": "UPET 0.3.1; MACE 0.3.16; ASE 3.30", "values": {"formation energy": -1.326}, "vCPU_hours": 0.24, "longest_run": "The learned potentials MACE-MPA-0, PET-MAD, PET-OMat and PET-OMATPES, relaxation in each (4 atoms): 41 s on 4 vCPUs (AMD EPYC)", "time_is_shared_with": ["PET-MAD", "PET-OMATPES", "PET-OMat"]}, {"method": "PET-MAD (a learned potential that was trained on r²SCAN), at its own relaxed structure and not DFT's", "program": "UPET 0.3.1; MACE 0.3.16; ASE 3.30", "values": {"formation energy": -1.617}, "vCPU_hours": 0.24, "longest_run": "The learned potentials MACE-MPA-0, PET-MAD, PET-OMat and PET-OMATPES, relaxation in each (4 atoms): 41 s on 4 vCPUs (AMD EPYC)", "time_is_shared_with": ["PET-OMATPES", "PET-OMat", "MACE-MPA-0"]}, {"method": "PET-OMat (a learned potential that was trained on PBE), at its own relaxed structure and not DFT's", "program": "UPET 0.3.1; MACE 0.3.16; ASE 3.30", "values": {"formation energy": -1.314}, "vCPU_hours": 0.24, "longest_run": "The learned potentials MACE-MPA-0, PET-MAD, PET-OMat and PET-OMATPES, relaxation in each (4 atoms): 41 s on 4 vCPUs (AMD EPYC)", "time_is_shared_with": ["PET-MAD", "PET-OMATPES", "MACE-MPA-0"]}, {"method": "PET-OMATPES (a learned potential that was trained on r²SCAN), at its own relaxed structure and not DFT's", "program": "UPET 0.3.1; MACE 0.3.16; ASE 3.30", "values": {"formation energy": -1.543}, "vCPU_hours": 0.24, "longest_run": "The learned potentials MACE-MPA-0, PET-MAD, PET-OMat and PET-OMATPES, relaxation in each (4 atoms): 41 s on 4 vCPUs (AMD EPYC)", "time_is_shared_with": ["PET-MAD", "PET-OMat", "MACE-MPA-0"]}], "the local density approximation": [{"method": "LDA", "program": "our DFT code", "notes": ["Its PAW files were made for PBE, and in tests two programs' LDA formation energies typically differed by 0.01 eV per atom, and by 0.02 in oxides."], "values": {"formation energy": -1.522}, "vCPU_hours": 0.022, "longest_run": "Our DFT code, LDA relaxation (2 atoms, 14×14×14 k-mesh, 5 steps): 4 s on 4 vCPUs (AMD EPYC)"}], "GGAs": [{"method": "AM05", "program": "VASP 6.6.1", "notes": ["H₂ and N₂ may have been run in smaller boxes in this functional, which moves their energies by about 4 and 3 meV per atom."], "values": {"formation energy": -1.275}}, {"method": "BLYP", "program": "our DFT code", "values": {"formation energy": -1.323}, "vCPU_hours": 0.011, "longest_run": "Our DFT code, BLYP relaxation (2 atoms, 8×8×8 k-mesh, 6 steps): 2 s on 4 vCPUs (AMD EPYC)"}, {"method": "PBE", "program": "VASP 6.6.1", "values": {"formation energy": -1.281}}, {"method": "PBE", "program": "our DFT code", "values": {"formation energy": -1.271}, "vCPU_hours": 0.039, "longest_run": "Our DFT code, PBE relaxation (2 atoms, 18×18×18 k-mesh, 4 steps): 5 s on 4 vCPUs (AMD EPYC)"}, {"method": "PBEsol", "program": "our DFT code", "values": {"formation energy": -1.365}, "vCPU_hours": 0.037, "longest_run": "Our DFT code, PBEsol relaxation (2 atoms, 18×18×18 k-mesh, 4 steps): 5 s on 4 vCPUs (AMD EPYC)"}, {"method": "PBEsol", "program": "VASP 6.6.1", "values": {"formation energy": -1.381}}, {"method": "revPBE", "program": "our DFT code", "values": {"formation energy": -1.156}, "vCPU_hours": 0.021, "longest_run": "Our DFT code, revPBE relaxation (2 atoms, 18×18×18 k-mesh, 4 steps): 4 s on 4 vCPUs (AMD EPYC)"}, {"method": "RPBE", "program": "our DFT code", "values": {"formation energy": -1.143}, "vCPU_hours": 0.011, "longest_run": "Our DFT code, RPBE relaxation (2 atoms, 8×8×8 k-mesh, 6 steps): 2 s on 4 vCPUs (AMD EPYC)"}], "GGAs with dispersion forces": [{"method": "BEEF-vdW", "program": "VASP 6.6.1", "values": {"formation energy": -1.293}}, {"method": "optB86b-vdW", "program": "VASP 6.6.1", "values": {"formation energy": -1.483}}, {"method": "optB88-vdW", "program": "VASP 6.6.1", "values": {"formation energy": -1.53}}, {"method": "PBE+D3", "program": "our DFT code", "values": {"formation energy": -1.384}, "vCPU_hours": 0.024, "longest_run": "Our DFT code, PBE+D3 relaxation (2 atoms, 8×8×8 k-mesh, 5 steps): 4 s on 4 vCPUs (Intel Xeon)"}, {"method": "rev-vdW-DF2", "program": "VASP 6.6.1", "values": {"formation energy": -1.46}}, {"method": "revPBE+D3", "program": "our DFT code", "values": {"formation energy": -1.373}, "vCPU_hours": 0.023, "longest_run": "Our DFT code, revPBE+D3 relaxation (2 atoms, 8×8×8 k-mesh, 5 steps): 5 s on 4 vCPUs (Intel Xeon)"}, {"method": "rVV10", "program": "VASP 6.6.1", "values": {"formation energy": -1.422}}, {"method": "vdW-DF-cx", "program": "VASP 6.6.1", "values": {"formation energy": -1.459}}, {"method": "vdW-DF2", "program": "VASP 6.6.1", "values": {"formation energy": -1.471}}, {"method": "vdW-DF3-opt2", "program": "VASP 6.6.1", "values": {"formation energy": -1.486}}, {"method": "BEEF-vdW, with its ensemble's spread", "program": "VASP 6.6.1", "relaxed_again_from": "r²SCAN", "uncertainty_of_the_calculation": {"formation energy": 0.24}, "values": {"formation energy": -1.293}}], "meta-GGAs": [{"method": "LAK", "program": "VASP 6.6.1", "values": {"formation energy": -1.415}, "notes_on_the_results": {"notes": ["Its formation energy is from double hcp La (space group P6_3/mmc, antiferromagnetic in LAK, unlike the real metal) and N₂ molecules."]}}, {"method": "MS2", "program": "VASP 6.6.1", "values": {"formation energy": -1.35}}, {"method": "revTPSS", "program": "VASP 6.6.1", "notes": ["In our tests this functional took one or more elements, which it isn't run on, to energies that seem too low by over 0.1 eV per atom. A compound could do the same."], "values": {"formation energy": -1.347}}, {"method": "r²SCAN", "program": "our DFT code", "values": {"formation energy": -1.519, "cohesive energy": 5.88}, "vCPU_hours": 0.024, "longest_run": "Our DFT code, r²SCAN relaxation (2 atoms, 14×14×14 k-mesh, 5 steps): 4 s on 4 vCPUs (AMD EPYC)"}, {"method": "r²SCAN", "program": "VASP 6.6.1", "values": {"formation energy": -1.526, "cohesive energy": 5.88}}, {"method": "r²SCAN", "program": "ABINIT 10.8.3", "notes": ["With this program's PAW files, the formation energies of some oxides, nitrides and fluorides lay 0.04 to 0.07 eV per atom from another program's in tests."], "values": {"formation energy": -1.486}}, {"method": "r²SCAN+D3", "program": "our DFT code", "values": {"formation energy": -1.576}, "vCPU_hours": 0.016, "longest_run": "Our DFT code, r²SCAN+D3 relaxation (2 atoms, 14×14×14 k-mesh, 5 steps): 5 s on 4 vCPUs (AMD EPYC)"}, {"method": "r²SCAN+D4", "program": "our DFT code", "values": {"formation energy": -1.587}, "vCPU_hours": 0.014, "longest_run": "Our DFT code, r²SCAN+D4 relaxation (2 atoms, 14×14×14 k-mesh, 5 steps): 5 s on 4 vCPUs (AMD EPYC)"}, {"method": "r²SCAN+rVV10", "program": "our DFT code", "values": {"formation energy": -1.583, "cohesive energy": 6.1}, "vCPU_hours": 0.028, "longest_run": "Our DFT code, r²SCAN+rVV10 relaxation (2 atoms, 14×14×14 k-mesh, 5 steps): 4 s on 4 vCPUs (AMD EPYC)"}, {"method": "SCAN", "program": "VASP 6.6.1", "values": {"formation energy": -1.536}}], "hybrid functionals": [{"method": "B3LYP", "program": "our DFT code", "values": {"formation energy": -1.444}, "vCPU_hours": 0.35, "longest_run": "Our DFT code, B3LYP single point with band energies (2 atoms, 7×7×7 k-mesh, bands at 1 k-point): 25 s on 16 vCPUs (Intel Xeon)"}, {"method": "HSE06", "program": "our DFT code", "values": {"formation energy": -1.36}, "vCPU_hours": 0.099, "longest_run": "Our DFT code, HSE06 relaxation (2 atoms, 6×6×6 k-mesh, 4 steps): 6 s on 16 vCPUs (AMD EPYC)"}, {"method": "HSE06", "program": "VASP 6.6.1", "values": {"formation energy": -1.379}}, {"method": "HSE06+D3", "program": "our DFT code", "values": {"formation energy": -1.505}, "vCPU_hours": 0.44, "longest_run": "Our DFT code, HSE06+D3 relaxation (2 atoms, 6×6×6 k-mesh, 5 steps): 67 s on 16 vCPUs (AMD EPYC)"}, {"method": "HSEsol", "program": "our DFT code", "values": {"formation energy": -1.443}, "vCPU_hours": 0.26, "longest_run": "Our DFT code, HSEsol relaxation (2 atoms, 6×6×6 k-mesh, 5 steps): 27 s on 16 vCPUs (AMD EPYC)"}, {"method": "PBE0", "program": "our DFT code", "values": {"formation energy": -1.398}, "vCPU_hours": 0.09, "longest_run": "Our DFT code, PBE0 relaxation (2 atoms, 6×6×6 k-mesh, 4 steps): 6 s on 16 vCPUs (AMD EPYC)"}, {"method": "r²SCAN0", "program": "our DFT code", "values": {"formation energy": -1.569}, "vCPU_hours": 0.18, "longest_run": "Our DFT code, r²SCAN0 relaxation (2 atoms, 6×6×6 k-mesh, 4 steps): 23 s on 16 vCPUs (AMD EPYC)"}, {"method": "r²SCANh", "program": "our DFT code", "values": {"formation energy": -1.54}, "vCPU_hours": 0.3, "longest_run": "Our DFT code, r²SCANh relaxation (2 atoms, 6×6×6 k-mesh, 4 steps): 27 s on 16 vCPUs (Intel Xeon)"}], "the RPA": [{"method": "RPA", "program": "VASP 6.6.1", "structure_from": "r²SCAN", "uncertainty_of_the_calculation": {"formation energy": 0.03}, "notes": ["The RPA's orbitals, r²SCAN's and not PBEsol's, were chosen here partly because they matched measured energies and volumes slightly better, in tests that may have included this crystal."], "values": {"formation energy": -1.37}, "notes_on_the_results": {"notes": ["Its report warns of this method's errors in like crystals. That warning is left out here, since it compares named crystals with measurements."]}}]}, "without_a_value": [{"methods": ["r²SCAN-L in VASP"], "why": "Our set-up doesn't run it."}, {"methods": ["OFR2 in VASP"], "why": "Our set-up doesn't run it."}, {"methods": ["AFQMC on cohesion, on r²SCAN in our DFT code"], "why": "Our set-up doesn't run it: AFQMC isn't set up for La, for want of an atomic dataset with which its Hartree–Fock and RPA parts are known to be sound."}, {"methods": ["diffusion Monte Carlo on cohesion, on r²SCAN in our DFT code, using Quantum ESPRESSO 7.5 only for DFT steps"], "why": "It gave no result. The calculation failed on LaN in Fm-3m. It has almost no gap in LDA, whose orbitals this tool takes, and the tool is set up only for a clear one."}]}